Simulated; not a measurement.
{"formula": "CdSb2", "space_group": "Pna2_1", "property": "dielectric response", "method": {"name": "r²SCAN perturbation theory for the field, and r²SCAN+rVV10 finite displacements for the vibrations, at 0 K", "program": "dft", "known_error": "In our tests against measurements, in r²SCAN, electronic permittivities of main-group and closed-shell compounds were typically 4% too high (65 crystals), and static ones under 20 were 4% off (85, mostly measured at room temperature)."}, "notes": ["In our tests on crystals that have gaps under 1.5 eV and no Pb or Bi, the electronic permittivity was up to 40% off.", "The indices and the reflectance, at normal incidence, hold well below the gap and above the vibrations, and the polarisability is by Clausius and Mossotti's relation. A single permittivity is a mean over directions, and the single index and the reflectance follow from the mean electronic permittivity. The principal indices are listed lowest first, and the birefringence is their spread.", "Tensors have x along a and y in the plane of a and b, and a Born tensor is that of the atom at its site's listed position, with a row for each direction of the field. An element's sites are numbered in the structure's order.", "The listed frequencies are harmonic, at Γ and transverse, with each degenerate set given once. Stability away from Γ wasn't calculated.", "The static permittivity is for a cell that keeps its shape, so it leaves out any part from a piezoelectric strain.", "The values leave out spin–orbit coupling.", "The remaining notes are on the crystal's structure and ground state.", "Without spin–orbit coupling, a narrow gap in r²SCAN+rVV10 of a compound of Sb, Te, Hg or Tl can be too wide as well as too narrow."], "caution": "Some of these results are doubtful; see the notes after them.", "values": {"static_permittivity": 13.4, "electronic_permittivity": 12.1, "ionic_permittivity": 1.36, "refractive_index": 3.47, "principal_refractive_indices": [3.393, 3.488, 3.533], "birefringence": 0.14, "reflectance_below_the_gap": 0.306, "electronic_polarisability_Å3_per_formula_unit": 19.9, "static_permittivity_tensor": [[13.1, 0, 0], [0, 13.6, 0], [0, 0, 13.6]], "electronic_permittivity_tensor": [[11.5, 0, 0], [0, 12.2, 0], [0, 0, 12.5]], "born_charges_e": [{"site": "Cd", "mean": 1.71, "tensor": [[1.79, -0.19, -0.4], [-0.19, 1.81, -0.08], [-0.2, 0.1, 1.54]]}, {"site": "Sb1", "mean": -0.99, "tensor": [[-0.99, -0.45, 0.21], [-0.02, -1.16, -0.14], [0.39, 0.05, -0.81]]}, {"site": "Sb2", "mean": -0.73, "tensor": [[-0.8, 0.04, 0.08], [-0.34, -0.64, -0.49], [-0.13, -0.62, -0.74]]}], "infrared_active_frequencies_cm-1": [32, 43, 46, 47, 47, 52, 54, 83, 112, 116, 130, 133, 138, 148, 154, 158, 163, 167, 176, 177, 179, 182, 184, 185], "permittivity_that_each_adds": [0.0, 0.0, 0.06, 0.18, 0.01, 0.13, 0.02, 0.01, 0.02, 0.28, 0.18, 0.02, 0.01, 0.15, 0.01, 0.11, 0.0, 0.08, 0.05, 0.01, 0.0, 0.02, 0.0, 0.01], "other_optical_frequencies_cm-1": [30, 37, 50, 99, 136, 145, 149, 172, 181], "highest_polar_longitudinal_frequency_cm-1": 186}, "structure": {"cell": {"a": 11.131, "b": 6.187, "c": 6.156}, "sites": [["Cd", "4a", 0.1482, 0.1068, 0], ["Sb", "4a", 0.0036, 0.7591, 0.1597], ["Sb", "4a", 0.142, 0.423, 0.3297]], "relaxed_in": "r²SCAN+rVV10", "starting_structure": "a guess, made by putting other elements into another crystal's structure, and relaxing or resizing it with learned potentials"}, "ground_state": {"method": "r²SCAN+rVV10", "program": "dft", "energy_above_hull_meV_per_atom": 38, "magnetic_order": "none"}, "notes_on_the_results": {"notes": ["The least direct gap is only 0.93 eV in r²SCAN+rVV10, whose gaps are usually too narrow, so the electronic permittivity and the figures that grow with it may be too large. In our tests r²SCAN's ε∞ was 7% above measurement in GaAs, but 29% in Cu₂O, whose band edge has d states.", "Of the 1.36 that the ions add to the mean permittivity, 0.28 comes from the vibration at 116 cm⁻¹ (kinetic energy 70% Cd and 30% Sb), 0.18 from that at 47 cm⁻¹ (52% Sb and 48% Cd) and 0.18 from that at 130 cm⁻¹ (75% Cd and 25% Sb). The polar vibrations' mean frequency, weighted by what each adds and taken over inverse squares, is 81 cm⁻¹. That leaves out those under 47 cm⁻¹, which together add only 0.06.", "The lowest optical vibration's kinetic energy is 82% Sb and 18% Cd, and the highest one's 79% Sb and 21% Cd.", "The remaining notes are on the crystal's structure and ground state.", "Another structure of this formula, one built by analogy with a form of CdAs₂, in space group I4_122, lies 18 meV per atom below the crystal."]}, "run_times": {"this_property": ["r²SCAN+rVV10 finite-difference Γ-point phonons with their ground state (12 atoms, 75 k-points): 2.1 min on 16 vCPUs (AMD EPYC).", "r²SCAN DFPT permittivity and Born charges with their ground state (12 atoms, 75 k-points, 405-point k-mesh for the density and further k-points of its own for the field's response): 3.1 min on 16 vCPUs (AMD EPYC).", "Together these used 83 vCPU-minutes."]}}